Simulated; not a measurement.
{"material": "amorphous SiO₂/largely crystalline HfO₂ with an oxide layer of Nd, at 3.6×10¹⁴ cations/cm²", "family": "thinner and thicker dipole layers between amorphous silica and largely crystalline hafnia", "design": {"dopant": "Nd", "codopant": null, "share": 50, "cations": 4}, "added_cations_1e14_per_cm2": {"Nd": 3.63}, "method": "Learned potentials made this structure. NEP89 quenched the two films, and PET-MAD relaxed them, and then, with every mass set to 25 u, melted the middle of the stack at 5000 K, held it at 3200 K for 4.5 ps, cooled it to 1400 K in 9 ps and then to 100 K, and relaxed it. r²SCAN in our DFT code at 500 eV (PAW, Γ point, dipole correction) then relaxed it for up to 12 steps, towards 0.12 eV/Å. Atoms tagged 0 stayed where the potentials put them, and those tagged 2 moved as one body. The undoped stacks' and crystalline oxides' values were calculated beforehand in our DFT code, with the same PAW files. A threshold shift is the vacuum step of a blank, which is the same stack with a layer of HfO₂, less this stack's. The learned potential is poor for open 4f shells, so it melted La in place of Nd, and only the DFT relaxation tells the two apart. There Nd is trivalent, with its 4f electrons held in the core, so their levels are left out of the gap. The blank's layer has as many cations as this one. What HSE06 adds to the blank is taken from a blank with eight. No cell was tested for whether bonds still join the silica to the hafnia.", "check_against_measurements": "At this dose the method failed its check. With La, Al and Y, mean shifts from the blank were 0.165 V off, where predicting no shift gives 0.166, though the three came out in the measured order. From the stack with no layer, which wasn't the check's zero, they were 0.05 V off. The measured values were interpolated or scaled from other doses, and the other elements and quantities are unchecked at this one. No measured shift was compared for Nd.", "limits": "There is no silicon channel, gate metal or fixed charge, and the layer was put at the interface by hand. The potentials have no explicit long-range electrostatics. PET-MAD's energies favour large dipoles more than r²SCAN's do, so it probably exaggerates differences between layers. The slab's free faces can set its gap. The melt's height is fixed by an assumed volume for each oxide, which the added thickness mostly repeats.", "note": "This is one small glass. Its step scatters from glass to glass by 0.6 to 1.2 V, depending on the layer, so only the mean of many is a prediction. A state's shares are as our DFT code divides it among the atoms, and another division would give other shares.", "caution": "Some of these results are doubtful; see the notes after them.", "zero_of_the_shifts": "The blank only adds HfO₂ to HfO₂, which should shift nothing, yet its vacuum step lies 0.21 ± 0.05 V from that of the stack with no layer, for an unknown cause. So the zero of these shifts is unsure by about that much, and those from the blank were mostly more negative than the measured ones.", "threshold_shift_of_all_cells_V": {"mean": -0.3, "standard_error": 0.073, "cells": 127, "mean_from_the_stack_with_no_layer": -0.086}, "r2SCAN": {"vacuum_step_hafnia_less_silica_eV": -1.087, "slab_gap_eV": 4.264, "highest_filled_state_shares": {"O": 0.96, "Si": 0.0, "Hf": 0.04, "Nd": 0.0}, "lowest_empty_state_shares": {"O": 0.42, "Si": 0.0, "Hf": 0.58, "Nd": 0.0}, "threshold_shift_V": -0.289, "largest_force_left_eV_per_angstrom": 0.065, "dopants": {"Nd": {"effective_coordination_number": 5.41, "oxygen_bond_angstrom": 2.378, "share_of_its_oxygens_on_Si": 0.5, "share_of_its_oxygens_on_Hf": 0.61}}, "Si_O_Si_bridges": 43, "oxygens_on_one_Si": 10, "O_O_bonds": 0}, "structure_from_the_learned_potentials": {"cell_angstrom": [10.5, 10.5, 28.0], "elements": "O O O O Si O O Si O O O Si O O Si O O Si O O O O O O O O O O Si O Si O Si O O Si O Si O O O O Si O Si O O Si O O Si Si Si O O Si O O O O O Si Si O Si Si O Si Si Si O O O O O O O O O O Hf Hf Hf Hf Hf O Hf O O Hf Hf O O O O O O O O Hf O O O Hf Hf O Hf O O Hf Hf O Hf O O Hf O O O O O O Hf O O Hf Hf Hf O O Hf Hf Hf O Hf O O O O O O O O O Nd Nd Nd O O O O O Nd O", "tags": "0100001010110000100011001011011001110111011010101010100011111110001101102121212122212111221212222211221212211112222121111221121121112222111112211111111111", "positions_angstrom": [[1.927, 1.31, 7.745], [6.184, 6.993, 11.68], [3.949, 4.829, 5.974], [0.362, 1.265, 5.624], [1.901, 1.433, 6.112], [4.692, 8.739, 5.49], [6.358, 4.648, 10.49], [2.369, 4.428, 6.104], [0.743, 1.406, 12.589], [0.579, 6.617, 7.548], [1.249, 6.812, 11.596], [2.386, 5.772, 12.029], [9.398, 4.539, 7.325], [5.057, 4.369, 8.175], [8.849, 8.543, 6.17], [2.846, 0.21, 5.598], [9.665, 7.614, 13.021], [0.757, 1.27, 8.862], [10.086, 7.746, 5.448], [2.122, 8.178, 5.969], [9.229, 0.3, 11.471], [8.101, 5.555, 12.23], [7.41, 8.107, 5.537], [7.438, 3.297, 8.55], [5.194, 2.463, 9.846], [5.612, 6.641, 6.784], [4.855, 7.89, 9.602], [0.883, 9.316, 12.144], [5.364, 5.053, 6.744], [9.852, 3.723, 11.745], [5.237, 1.154, 10.762], [6.166, 9.104, 7.608], [8.04, 3.655, 7.073], [6.759, 0.913, 11.296], [0.109, 5.094, 9.655], [8.617, 8.044, 9.346], [9.86, 1.13, 8.057], [0.363, 0.238, 11.561], [1.9, 4.316, 11.49], [0.738, 2.637, 9.738], [2.357, 2.89, 5.55], [7.666, 9.236, 9.964], [7.179, 5.924, 10.949], [6.804, 4.389, 6.263], [0.545, 3.908, 10.694], [1.598, 4.3, 7.56], [4.24, 1.389, 12.016], [5.981, 8.136, 6.3], [3.868, 3.306, 13.975], [1.528, 5.65, 5.349], [4.138, 1.765, 13.627], [9.491, 1.085, 6.47], [6.026, 3.678, 9.256], [8.904, 10.156, 6.018], [3.611, 9.394, 7.796], [0.962, 7.053, 6.03], [9.625, 4.809, 14.238], [9.922, 8.088, 10.301], [7.887, 6.616, 9.667], [0.944, 0.185, 10.032], [3.759, 6.152, 11.273], [7.767, 10.128, 11.317], [4.676, 7.486, 11.164], [8.875, 8.168, 7.744], [4.966, 9.235, 8.687], [0.256, 5.11, 8.063], [4.235, 8.615, 12.174], [8.877, 4.249, 12.926], [3.306, 9.262, 6.196], [0.125, 7.926, 11.764], [4.94, 10.452, 9.738], [8.444, 2.309, 6.25], [2.635, 6.489, 22.589], [7.066, 7.678, 18.036], [2.631, 1.24, 22.592], [2.875, 0.905, 14.258], [6.133, 8.929, 22.647], [7.424, 9.442, 12.74], [4.38, 1.279, 20.637], [8.244, 3.513, 17.626], [9.634, 5.118, 21.117], [4.383, 2.532, 22.221], [0.884, 7.781, 22.219], [2.726, 4.52, 15.097], [7.882, 7.782, 22.219], [2.156, 7.484, 18.283], [1.099, 5.834, 18.384], [2.512, 0.023, 19.006], [7.882, 1.282, 20.637], [0.884, 2.531, 22.22], [1.115, 1.803, 18.497], [2.634, 8.93, 22.651], [5.403, 1.017, 14.317], [0.885, 4.003, 20.831], [0.879, 1.28, 20.635], [2.634, 3.681, 22.649], [9.632, 6.486, 22.589], [7.88, 6.531, 20.634], [8.734, 5.853, 16.45], [2.104, 9.175, 17.401], [6.132, 6.488, 22.589], [9.634, 3.677, 22.642], [0.073, 8.808, 17.273], [2.636, 10.368, 21.122], [9.557, 10.405, 16.613], [6.133, 1.239, 22.592], [6.133, 5.118, 21.118], [5.746, 8.269, 15.343], [7.525, 0.58, 16.839], [7.848, 5.874, 18.258], [4.392, 0.833, 18.507], [7.883, 9.255, 20.831], [6.133, 10.368, 21.122], [9.634, 8.926, 22.643], [6.134, 3.68, 22.646], [4.405, 4.107, 18.32], [4.381, 6.529, 20.632], [9.52, 2.016, 15.561], [10.264, 10.193, 14.732], [0.5, 3.547, 17.881], [3.099, 2.429, 18.245], [4.383, 4.003, 20.832], [4.383, 7.78, 22.219], [9.61, 0.916, 18.553], [4.041, 4.754, 16.537], [7.884, 2.532, 22.22], [7.646, 1.817, 18.458], [9.82, 4.003, 16.212], [4.383, 9.253, 20.833], [1.162, 0.696, 16.784], [0.912, 1.338, 14.591], [6.477, 9.171, 16.996], [9.635, 10.368, 21.12], [0.887, 9.254, 20.833], [2.634, 5.117, 21.119], [7.883, 4.004, 20.83], [6.21, 10.482, 18.963], [2.698, 4.93, 19.061], [5.664, 2.442, 18.239], [6.101, 5.057, 18.942], [2.17, 8.498, 15.523], [9.634, 1.236, 22.592], [0.882, 6.529, 20.635], [1.045, 5.586, 16.346], [7.447, 7.497, 13.965], [0.1, 7.474, 15.219], [3.941, 9.246, 14.307], [7.796, 3.141, 13.305], [1.23, 3.246, 15.194], [9.676, 5.587, 19.032], [2.517, 5.882, 13.651], [8.236, 8.937, 15.799], [7.689, 1.109, 14.105], [4.303, 9.9, 17.073]]}, "structure_after_r2SCAN": {"cell_angstrom": [10.5, 10.5, 28.0], "elements": "O O O O Si O O Si O O O Si O O Si O O Si O O O O O O O O O O Si O Si O Si O O Si O Si O O O O Si O Si O O Si O O Si Si Si O O Si O O O O O Si Si O Si Si O Si Si Si O O O O O O O O O O Hf Hf Hf Hf Hf O Hf O O Hf Hf O O O O O O O O Hf O O O Hf Hf O Hf O O Hf Hf O Hf O O Hf O O O O O O Hf O O Hf Hf Hf O O Hf Hf Hf O Hf O O O O O O O O O Nd Nd Nd O O O O O Nd O", "tags": "0100001010110000100011001011011001110111011010101010100011111110001101102121212122212111221212222211221212211112222121111221121121112222111112211111111111", "positions_angstrom": [[1.927, 1.31, 7.745], [6.313, 6.993, 11.65], [3.949, 4.829, 5.974], [0.362, 1.265, 5.624], [1.901, 1.433, 6.112], [4.692, 8.739, 5.49], [6.408, 4.635, 10.492], [2.369, 4.428, 6.104], [1.008, 1.352, 12.486], [0.579, 6.617, 7.548], [1.482, 6.803, 11.405], [2.53, 5.706, 11.918], [9.398, 4.539, 7.325], [5.057, 4.369, 8.175], [8.849, 8.543, 6.17], [2.846, 0.21, 5.598], [9.902, 7.489, 12.907], [0.757, 1.27, 8.862], [10.086, 7.746, 5.448], [2.122, 8.178, 5.969], [9.369, 0.291, 11.533], [8.186, 5.489, 12.239], [7.41, 8.107, 5.537], [7.438, 3.297, 8.55], [5.222, 2.458, 9.843], [5.612, 6.641, 6.784], [4.9, 7.87, 9.577], [1.047, 9.26, 12.048], [5.364, 5.053, 6.744], [9.88, 3.616, 11.661], [5.374, 1.135, 10.721], [6.166, 9.104, 7.608], [8.04, 3.655, 7.073], [6.925, 0.932, 11.179], [0.126, 5.082, 9.653], [8.706, 8.01, 9.343], [9.86, 1.13, 8.057], [0.509, 0.185, 11.519], [1.966, 4.268, 11.421], [0.782, 2.627, 9.704], [2.357, 2.89, 5.55], [7.792, 9.21, 9.977], [7.277, 5.876, 10.944], [6.804, 4.389, 6.263], [0.592, 3.882, 10.659], [1.598, 4.3, 7.56], [4.429, 1.26, 12.008], [5.981, 8.136, 6.3], [4.147, 3.235, 13.832], [1.528, 5.65, 5.349], [4.415, 1.677, 13.597], [9.491, 1.085, 6.47], [6.034, 3.684, 9.255], [8.904, 10.156, 6.018], [3.611, 9.394, 7.796], [0.962, 7.053, 6.03], [9.966, 4.745, 14.087], [10.06, 8.052, 10.218], [8.001, 6.572, 9.675], [0.981, 0.139, 9.964], [3.946, 6.024, 11.212], [7.903, 10.14, 11.294], [4.776, 7.422, 11.132], [8.875, 8.168, 7.744], [4.966, 9.235, 8.687], [0.256, 5.11, 8.063], [4.271, 8.521, 12.133], [9.025, 4.186, 12.906], [3.306, 9.262, 6.196], [0.325, 7.87, 11.643], [5.018, 10.441, 9.721], [8.444, 2.309, 6.25], [3.015, 6.215, 22.332], [7.348, 7.41, 17.849], [3.011, 0.966, 22.335], [3.169, 0.807, 14.241], [6.513, 8.655, 22.39], [7.537, 9.462, 12.715], [4.76, 1.006, 20.38], [8.59, 3.31, 17.446], [10.014, 4.844, 20.86], [4.764, 2.259, 21.965], [1.264, 7.508, 21.962], [2.994, 4.427, 14.946], [8.262, 7.508, 21.962], [2.61, 7.268, 18.082], [1.487, 5.666, 18.199], [2.876, -0.221, 18.758], [8.262, 1.008, 20.38], [1.264, 2.258, 21.963], [1.471, 1.566, 18.266], [3.014, 8.656, 22.394], [5.692, 0.941, 14.275], [1.265, 3.729, 20.574], [1.259, 1.007, 20.378], [3.014, 3.407, 22.392], [10.012, 6.212, 22.332], [8.261, 6.258, 20.378], [9.109, 5.688, 16.284], [2.464, 8.925, 17.159], [6.512, 6.215, 22.332], [10.014, 3.404, 22.386], [0.43, 8.493, 17.062], [3.016, 10.094, 20.866], [9.899, 10.088, 16.433], [6.513, 0.966, 22.335], [6.513, 4.844, 20.861], [6.027, 8.076, 15.164], [7.886, 0.351, 16.571], [8.206, 5.635, 18.064], [4.748, 0.601, 18.253], [8.263, 8.981, 20.574], [6.513, 10.095, 20.865], [10.014, 8.652, 22.386], [6.514, 3.406, 22.389], [4.764, 3.866, 18.069], [4.761, 6.256, 20.375], [9.83, 1.899, 15.379], [10.44, 10.09, 14.532], [0.852, 3.302, 17.678], [3.451, 2.183, 17.993], [4.763, 3.729, 20.575], [4.763, 7.506, 21.962], [9.951, 0.649, 18.328], [4.394, 4.586, 16.329], [8.264, 2.259, 21.963], [8.009, 1.582, 18.212], [10.159, 3.831, 16.049], [4.763, 8.979, 20.576], [1.463, 0.435, 16.573], [1.186, 1.204, 14.47], [6.82, 8.908, 16.806], [10.015, 10.094, 20.863], [1.267, 8.98, 20.576], [3.014, 4.844, 20.862], [8.263, 3.731, 20.573], [6.572, 10.222, 18.692], [3.059, 4.682, 18.811], [6.031, 2.187, 17.963], [6.46, 4.783, 18.706], [2.483, 8.316, 15.271], [10.014, 0.962, 22.335], [1.262, 6.255, 20.378], [1.398, 5.415, 16.171], [7.696, 7.455, 13.766], [0.4, 7.191, 15.028], [4.278, 9.208, 14.235], [7.963, 3.115, 13.403], [1.549, 3.099, 15.041], [10.056, 5.342, 18.794], [2.613, 5.795, 13.539], [8.582, 8.607, 15.658], [7.98, 1.031, 14.084], [4.621, 9.673, 16.824]]}, "notes_on_the_results": {"known_limit": "Where our DFT code holds a lanthanide's 4f shell in the core, it uses pslibrary's PAW files with an added f projector. That projector was set by agreement with VASP, so a repeat in VASP isn't wholly independent. "}, "run_times": ["melt and quench of 2 cells with the learned potential PET-MAD, 64 runs (154 atoms): 2,499 to 5,071 s each on 4 vCPUs (AMD EPYC, Intel Xeon).", "r²SCAN relaxation in our DFT code, 127 runs (154 atoms): 107 to 627 s each on 16 vCPUs (AMD EPYC, Intel Xeon).", "HSE06 single point in our DFT code, 4 runs (154 atoms): 523 to 857 s each on 16 vCPUs (AMD EPYC, Intel Xeon)."]}